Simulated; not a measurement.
{"formula": "Y2Sc2BiP", "space_group": "I4mm", "property": "orbital make-up of the electronic states", "method": {"name": "r²SCAN, with Löwdin's projections of the states", "program": "our DFT code", "known_error": "In our tests on 61 crystals, our DFT code and VASP agreed within 0.05 eV on a centre and 1 point on a share nine times in ten, but another choice of orbitals often changes a share by 10 to 60% of itself, and typically moves a centre by 0.1 eV, or by 0.3 for an early metal's d and 0.7 for a metal's p."}, "notes": ["Our DFT code projects the states on free atoms' orbitals, made orthogonal by Löwdin's method, and our own script averages over energy, so counts and shares are approximate.", "A shell's centre is the mean energy of the middle 80% of its filled states, over all its element's atoms, and its marks are the means around their 10% and 90% points. Its count includes its share of the bonds, so a formally empty shell has one too.", "Energies are from the Fermi level, and states are counted down to −17 eV. A shell may have gaps between its marks, so its centre is a mean and needn't be a level. Weight in a distant band can pull a mark far out, and the centre too.", "Densities of states are of both spins, and are converged to about 5%, except beside narrow peaks and in dips. Those at the Fermi level are averaged over about 0.1 eV, so beside a steep edge they take in its tail.", "The rest of the states lies in shells that aren't named, such as most elements' outer s, or in no orbital, as between the atoms. Most metals' empty p shells aren't projected on, so their neighbours' counts and shares take in part of that weight.", "The d shells of Y and Sc are wide enough to take in part of the neighbours' states, so their weight in the filled states and at the Fermi level can be too high.", "These states are calculated without spin–orbit coupling, which would split Bi 6p.", "The remaining notes are on the crystal's structure and ground state.", "r²SCAN can give a metal moments that are too large, or that the real one lacks, and can choose the wrong order."], "values": {"filled_shells": {"Y 4d": {"electrons_per_atom": 2.2, "centre_eV": -1.87, "lower_mark_eV": null, "upper_mark_eV": -0.2}, "Sc 3d": {"electrons_per_atom": 1.9, "centre_eV": -1.44, "lower_mark_eV": -4.8, "upper_mark_eV": -0.2}, "Bi 6s": {"electrons_per_atom": 1.6, "centre_eV": -11.58, "lower_mark_eV": -12.0, "upper_mark_eV": -10.5}, "Bi 6p": {"electrons_per_atom": 3.8, "centre_eV": -3.14, "lower_mark_eV": -4.6, "upper_mark_eV": -1.8}, "P 3p": {"electrons_per_atom": 4.0, "centre_eV": -3.57, "lower_mark_eV": -4.6, "upper_mark_eV": -2.6}}, "states_at_the_fermi_level_per_eV_per_atom": 0.58, "mean_states_per_eV_per_atom_in_ranges_from_the_fermi_level": {"−1.5 to 0 eV": 0.65, "−0.3 to 0 eV": 0.96, "0 to 0.3 eV": 0.63, "0 to 1.5 eV": 0.73}, "shares_at_the_fermi_level_percent": {"Sc 3d": 46, "Y 4d": 42, "P 3p": 2, "Bi 6p": 1, "the rest": 9}, "states_at_the_fermi_level_per_eV_per_atom_of_its_element": {"Y 4d": 0.73, "Sc 3d": 0.8, "Bi 6s": 0.005, "Bi 6p": 0.042, "P 3p": 0.071}}, "structure": {"cell": {"a": 4.239, "c": 16.054}, "sites": [["Y", "2a", 0, 0, 0], ["Y", "2a", 0, 0, 0.3622], ["Sc", "4b", 0, 0.5, 0.1605], ["Bi", "2a", 0, 0, 0.8005], ["P", "2a", 0, 0, 0.5454]], "relaxed_in": "r²SCAN", "starting_structure": "a calculated one from the Open Quantum Materials Database"}, "ground_state": {"method": "r²SCAN", "program": "our DFT code", "energy_above_hull_meV_per_atom": 79, "magnetic_order": "antiferromagnetic"}, "notes_on_the_results": {"notes": ["Part of Y 4d lies far down, among the s bands, which pull its lower mark down to −6.6 eV, so that isn't given as a value.", "Within 1.5 eV of the Fermi level the density of states, per eV and atom and averaged over about 0.1 eV, is highest (1.14) at −0.25 eV. It stays above half of that from −0.62 to +0.03 eV. Within 1.5 eV of the Fermi level it is lowest (0.32) at the lower end of that range."]}, "run_times": {"this_property": ["Our DFT code, r²SCAN single point with density of states (12 atoms, 243 k-points, 1,024-point k-mesh for the density of states, spin-polarised): 3.1 min on 16 vCPUs (Intel Xeon)."]}}